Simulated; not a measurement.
{"property": "core-level binding energies and their shifts (XPS)", "molecule": "TiCp(NMe2)3", "molecule_name": "(cyclopentadienyl)tris(dimethylamido)titanium", "structure_from": "One conformer of a single free molecule, which r²SCAN+rVV10 in our DFT code relaxed from the learned potential OrbMol's. Some such vapours are largely dimers, and some of these compounds may never have been made.", "series": ["Core levels of compounds of Ti, as free molecules, changing the ligands", "Core levels of the compounds MCp(NMe2)3, as free molecules, changing the central atom M"], "definition": "A binding energy is the energy that takes one electron out of that atom's core shell, with the other electrons relaxed and the nuclei held, as in the main line of an X-ray photoelectron spectrum (XPS). It counts from the vacuum level. A shift is this line less the other, so that a positive one is a higher binding energy. Its initial-state part is the change in the depth of the shell's Kohn–Sham level without a hole, and its final-state part is the rest, which is negative where the hole is better screened. Satellites, multiplets and vibrations are left out.", "method": "Plane-wave PAW DFT in VASP 6.6.1, in r²SCAN, HSE06, RPBE and PBEsol, all on that one structure, with a cutoff of 450 eV, real-space projectors, Gaussian smearing of 0.05 eV and a cube 18 Å wide, with the Coulomb kernel cut off. The PAW files are Ti_sv, C, H and N_GW. Each energy is the difference of two self-consistent total energies, with and without the hole (ΔSCF). The hole is spherical and has no spin, and the rest of the core is frozen. The runs have no spin. The electron leaves the molecule. With a hole the bands' fillings are held, with few or no empty bands, so VASP's warnings of too few bands and of their order are expected. The energy is minimised until a step gains under 3 meV, or for at most 40 steps (twice, if those still gain over 30), in PBEsol from the ground state's orbitals, and then in each other functional from the last one's. That aims at the state which grows out of the ground state, though where the hole pulls an empty level down, electrons can drift into it. Charges are Bader's, from critic2, and count the hole's own. They're only a rough guide to a shift, since a hole makes its atom's basin swell, and the border between two atoms of one element moves easily.", "scale": "The calculation gives only differences, so each functional is made to match one measured line of each element, which no shift depends on: Ti 2p3/2 at 453.8 eV from the Fermi level in titanium (as given by the X-Ray Data Booklet), with HSE06 made to match r²SCAN on TiCl4 gas instead; C 1s at 290.84 eV in CH4 gas (as given by Wang and Chong, 2025); N 1s at 405.52 eV in NH3 gas (as given by Jana and Herbert, 2023). ", "known_errors": "Our lab check was on free molecules. r²SCAN missed 90 measured shifts between two gases or two atoms of one by 0.14 eV on average, or 7% of their mean size (HSE06 by 0.16 eV, RPBE by 0.21 eV and PBEsol by 0.17 eV), and by 0.8 at most, and had the right sign in 86 of the 86 of 0.2 eV or more. That met our own marks. A transition metal's own line in a compound is less sure: r²SCAN missed 6 measured shifts of Ti, Cr, Fe and Co between gases by 0.45 eV on average, or 18% (HSE06 by 0.30 eV). The scale of Ti is set in a metallic crystal, and carries over to other materials less well. On such scales r²SCAN's binding energies of gases were off from measurements by -0.1 to +0.1 eV for Sn, -1.2 to -0.3 eV for Ti, -1.1 to -0.3 eV for Cr, +0.3 to +0.4 eV for Fe and +0.2 to +0.9 eV for Co (at most 0.3%), and no other element was tested. A distance between such a line and another element's has that error too, and shifts between like compounds should be surer. On the molecules by which we chose the PAW files, r²SCAN's shifts differed on average from those of all-electron PySCF, whose whole core relaxes, by 0.09 eV for Ti (3%; 3 molecules; 0.10 eV in the final-state part alone), 0.05 eV for C (1%; 10 molecules; 0.03 eV in the final-state part alone) and 0.04 eV for N (1%; 8 molecules; 0.02 eV in the final-state part alone). A line also depends on its structure: bonds 0.02 Å shorter moved one molecule's Hf 4f by 0.22 eV.", "lines": [{"line": "Ti 2p3/2", "atom": "Ti1", "which_is": "Ti bonded to 3 N and 5 C", "atoms_like_it_with_itself": 1, "bond_lengths_ang": {"N": [1.93, 1.93, 1.94], "C": [2.4, 2.41, 2.43, 2.44, 2.44]}, "binding_energy_eV": {"r²SCAN": 460.72, "HSE06": 460.65, "RPBE": 460.53, "PBEsol": 460.48}, "shifts": [{"from": "free TiCl4's Ti bonded to 4 Cl", "eV": {"r²SCAN": -4.24, "HSE06": -4.3, "RPBE": -4.06, "PBEsol": -4.07}, "initial-state_part_in_r²SCAN_eV": -3.49, "final-state_part_in_r²SCAN_eV": -0.75}], "in_r²SCAN": {"bader_charge_without_and_with_the_hole_e": [1.97, 1.67]}}, {"line": "C 1s", "atom": "C2", "which_is": "C bonded to H, 2 C and Ti", "atoms_like_it_with_itself": 5, "bond_lengths_ang": {"H": [1.08], "C": [1.41, 1.42], "Ti": [2.41]}, "binding_energy_eV": {"r²SCAN": 289.74, "HSE06": 289.86, "RPBE": 289.63, "PBEsol": 289.8}, "shifts": [{"from": "free CH4's C bonded to 4 H", "eV": {"r²SCAN": -1.1, "HSE06": -0.98, "RPBE": -1.21, "PBEsol": -1.04}, "initial-state_part_in_r²SCAN_eV": 0.65, "final-state_part_in_r²SCAN_eV": -1.75}], "in_r²SCAN": {"bader_charge_without_and_with_the_hole_e": [-0.21, -1.3], "range_of_the_like_atoms'_initial-state_shifts_from_this_one_eV": [-0.05, 0.02]}}, {"line": "C 1s", "atom": "C3", "which_is": "C bonded to 3 H and N", "atoms_like_it_with_itself": 6, "bond_lengths_ang": {"H": [1.09, 1.1, 1.1], "N": [1.45]}, "binding_energy_eV": {"r²SCAN": 290.66, "HSE06": 290.65, "RPBE": 290.59, "PBEsol": 290.66}, "shifts": [{"from": "free CH4's C bonded to 4 H", "eV": {"r²SCAN": -0.18, "HSE06": -0.19, "RPBE": -0.25, "PBEsol": -0.18}, "initial-state_part_in_r²SCAN_eV": 0.85, "final-state_part_in_r²SCAN_eV": -1.03}], "in_r²SCAN": {"bader_charge_without_and_with_the_hole_e": [0.38, -0.76], "range_of_the_like_atoms'_initial-state_shifts_from_this_one_eV": [-0.04, 0.13]}}, {"line": "N 1s", "atom": "N4", "which_is": "N bonded to 2 C and Ti", "atoms_like_it_with_itself": 3, "bond_lengths_ang": {"C": [1.44, 1.45], "Ti": [1.93]}, "binding_energy_eV": {"r²SCAN": 402.82, "HSE06": 402.82, "RPBE": 402.77, "PBEsol": 403.03}, "shifts": [{"from": "free NH3's N bonded to 3 H", "eV": {"r²SCAN": -2.7, "HSE06": -2.7, "RPBE": -2.75, "PBEsol": -2.49}, "initial-state_part_in_r²SCAN_eV": -0.16, "final-state_part_in_r²SCAN_eV": -2.54}], "in_r²SCAN": {"bader_charge_without_and_with_the_hole_e": [-1.24, -1.19], "range_of_the_like_atoms'_initial-state_shifts_from_this_one_eV": [-0.15, 0.02]}}], "agreement_of_the_functionals": {"shifts_whose_sign_they_agree_on": 4, "shifts_whose_sign_they_disagree_on": 0, "their_mean_span": "0.20 eV, or 10% of the shifts' mean size"}, "structure": {"about": "In Å. The atoms with lines are numbered.", "atoms": ["Ti1 0.00 0.00 0.00", "C2 1.29 1.17 1.66", "C3 -2.73 0.80 -0.85", "N4 -1.68 0.93 0.14", "C 2.12 0.14 1.13", "C 1.06 2.11 0.63", "C 1.72 1.65 -0.53", "C 2.38 0.44 -0.22", "H 2.46 -0.73 1.67", "H 0.90 1.21 2.66", "H 0.45 2.99 0.70", "H 1.71 2.15 -1.49", "H 2.95 -0.17 -0.90", "C -0.79 -1.90 -2.09", "N 0.04 -0.75 -1.79", "C 0.81 -0.41 -2.97", "H -1.47 -1.69 -2.93", "H -1.39 -2.19 -1.23", "H -0.17 -2.77 -2.39", "H 1.46 0.44 -2.80", "H 0.14 -0.16 -3.81", "H 1.43 -1.26 -3.30", "C 0.47 -2.69 1.05", "N -0.45 -1.57 1.02", "C -1.54 -1.76 1.94", "H 1.26 -2.57 0.31", "H -0.06 -3.63 0.82", "H 0.93 -2.82 2.04", "H -2.09 -2.69 1.72", "H -2.24 -0.93 1.88", "H -1.19 -1.85 2.98", "C -2.09 1.83 1.19", "H -1.35 1.89 1.99", "H -3.04 1.49 1.65", "H -2.28 2.85 0.81", "H -3.00 1.78 -1.28", "H -2.43 0.15 -1.66", "H -3.65 0.40 -0.40"]}, "run_times": ["the ground state of a molecule in VASP, in PBEsol and then RPBE and then r²SCAN and then HSE06 (38 atoms): 492 s on 16 vCPUs (AMD EPYC).", "a core hole of a molecule in VASP, in PBEsol and then RPBE and then r²SCAN and then HSE06, 4 runs (38 atoms): 319 to 778 s each on 16 vCPUs (AMD EPYC)."]}